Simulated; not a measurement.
{"formula": "Ni3Sn4", "space_group": "C2/m", "property": "dilute substitutional solute", "of": {"solute": "Ba"}, "method": {"name": "r²SCAN supercell, relaxed in a fixed cell and corrected for its strain", "program": "dft", "known_error": "In pure non-magnetic metals, plain r²SCAN missed 22 measured heats of solution by 0.13 eV on average and up to 0.5, 32 changes of volume by 0.6 Å³ and up to 3.8, with transition metals' the worst, and 18 bindings with a vacancy by 0.07 eV and up to 0.2, and all three heats at saturation were 0.3 to 0.7 eV too high; no compound was checked."}, "notes": ["One atom of Ba took the place of one of Sn or Ni in a supercell of 56 atoms that repeats every 9.6 Å, and the atoms were relaxed in the fixed cell. Each of four unlike sites was calculated.", "No site between the atoms was calculated. Each relaxation kept its starting symmetry, so a lower form with less would have been missed. Zero-point motion and the entropy of vibrations are left out.", "An element's sites are numbered in the order in which the structure lists them.", "The values leave out spin–orbit coupling.", "The remaining notes are on the crystal's structure and ground state.", "r²SCAN puts grey tin, the reference for Sn, about 0.1 eV per atom too far below white tin, the metal (against the real difference in Mehl et al., arXiv:2010.07168). So a metal's formation energy can be about 0.1 eV too high for each Sn atom, as our fit to measured intermetallics also finds, with a wide scatter. That changes its energy above the hull only where elemental Sn is a competing phase."], "structure": {"cell": {"a": 12.181, "b": 4.06, "c": 5.2, "beta": 105.09}, "sites": [["Ni", "2a", 0, 0, 0], ["Ni", "4i", 0.2154, 0, 0.3362], ["Sn", "4i", 0.1722, 0, 0.8126], ["Sn", "4i", 0.4274, 0, 0.6864]], "relaxed_in": "r²SCAN", "starting_structure": "a measured one from the Crystallography Open Database"}, "values": {"replaces": "Sn", "site": ["Sn", "4i", 0.4274, 0, 0.6864], "heat_of_solution_from_its_element_eV": 0.82, "chemical_potential_of_the_replaced_atom_for_that_heat_from_its_element_eV": 0.0, "heat_of_solution_at_saturation_eV": 2.9, "change_of_volume_Å3_per_solute_atom": 18.9}, "ground_state": {"method": "r²SCAN", "program": "dft", "energy_above_hull_meV_per_atom": 7, "magnetic_order": "none"}, "notes_on_the_results": {"notes": ["Its heat of solution on Sn2 is 0.82 eV, counted from bcc Ba (space group Im-3m). That is for the growth of the host that favours the solute most, with a chemical potential, counted from the element at 0 K, of 0.00 eV for Sn, in equilibrium with solid NiSn. It would be 0.94 eV on Sn1, 3.26 eV on Ni2 and 3.51 eV on Ni1, in the growth that favours each. At saturation the heat on Sn2 is 2.90 eV, with chemical potentials, counted from the elements at 0 K, of −2.09 eV for Ba and 0.00 eV for Sn, in equilibrium with solid NiSn and solid BaSn₂ from the Materials Project. The higher that is, the less dissolves.", "Relaxing moves the nearest atoms: 5 Ni by 0.20 Å outwards on average; 1 Sn by 0.47 Å outwards. By the cell's stress and the host's bulk modulus, each atom of Ba would swell the crystal by 18.9 Å³, or 106% of a mean atom's volume. For the fixed cell's strain, 0.08 eV has been taken off its energy there. For so large a misfit, larger cells changed the heats by up to 0.2 eV in our tests. No moment was put on the solute."]}, "run_times": {"this_property": ["Choice of a supercell: 3 s on 16 vCPUs (AMD EPYC).", "r²SCAN single point, 11 runs: from 24 s (7 atoms, 1,440 k-points) to 5.6 min (56 atoms, 180 k-points) on 16 vCPUs (AMD EPYC), summing to 26 min.", "r²SCAN relaxation in a fixed cell, 8 runs (56 atoms, 18 k-points): from 38 s (4 steps) to 1.9 min (10 steps) on 16 vCPUs (AMD EPYC), summing to 9.8 min.", "Together these used 9.5 vCPU-hours.", "Its runs, timed or not, include those on the perfect crystal, but not any shared ones behind its elements' energies and its competing phases."]}}